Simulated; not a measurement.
{"formula": "Cs2LiNiBr6", "space_group": "P-3m1", "property": "orbital make-up of the electronic states", "method": {"name": "r²SCAN+U+rVV10 (U = 2.4 eV on Ni), with Löwdin's projections of the states", "program": "our DFT code", "known_error": "In our tests on eleven compounds of Cr to Ni, VASP's U, which acts on other orbitals than our DFT code's, gave the d states 1 to 9 points more of the valence edge, in one made the lowest empty state another band's, and moved the d states' centre up by up to 0.4 eV and the anion's p down by up to 0.6 in the five where those were compared, while another choice of orbitals often changes a share by 10 to 60% of itself."}, "notes": ["Our DFT code projects the states on free atoms' orbitals, made orthogonal by Löwdin's method, and our own script averages over energy, so counts and shares are approximate.", "A shell's centre is the mean energy of the middle 80% of its filled states, over all its element's atoms, and its marks are the means around their 10% and 90% points. Its count includes its share of the bonds, so a formally empty shell has one too.", "Energies are from the Fermi level, and states are counted down to −12 eV, or −17 for Cs 5p and Br 4p. A shell may have gaps between its marks, so its centre is a mean and needn't be a level. Weight in a distant band can pull a mark far out, and the centre too.", "The U lowers the filled states of the shell that it acts on and raises the empty ones, so these figures depend on its size.", "Densities of states are of both spins, and are converged to about 5%, except beside narrow peaks and in dips. Those at the Fermi level are averaged over about 0.1 eV, so beside a steep edge they take in its tail.", "The empty d shell of Cs isn't projected on, though those of Ca, Sr and Ba are. So the other atoms' figures take in part of that weight, and can read up to about a fifth higher than they would beside one of those three.", "The rest of the states lies in shells that aren't named, such as most elements' outer s, or in no orbital, as between the atoms. Most metals' empty p shells aren't projected on, so their neighbours' counts and shares take in part of that weight.", "These states are calculated without spin–orbit coupling, which would split Br 4p and Cs 5p.", "The remaining notes are on the crystal's structure and ground state.", "r²SCAN+U+rVV10 can choose the wrong magnetic order, or give one to a crystal that really has none."], "caution": "The crystal's structure or ground state is in some doubt; see the notes after the results.", "values": {"filled_shells": {"Cs 5p": {"electrons_per_atom": 6.0, "centre_eV": -6.6, "lower_mark_eV": -6.7, "upper_mark_eV": -6.3}, "Ni 3d": {"electrons_per_atom": 8.3, "centre_eV": -3.47, "lower_mark_eV": -4.9, "upper_mark_eV": -1.6}, "Br 4p": {"electrons_per_atom": 5.5, "centre_eV": -1.44, "lower_mark_eV": -3.3, "upper_mark_eV": -0.4}}, "states_at_the_fermi_level_per_eV_per_atom": 0.28, "mean_states_per_eV_per_atom_in_ranges_from_the_fermi_level": {"−1.5 to 0 eV": 1.28, "−0.3 to 0 eV": 0.81, "0 to 0.3 eV": 0.33, "0 to 1.5 eV": 0.067}, "shares_at_the_fermi_level_percent": {"Br 4p": 90, "Ni 3d": 8, "the rest": 1}, "states_at_the_fermi_level_per_eV_per_atom_of_its_element": {"Ni 3d": 0.24, "Br 4p": 0.42}}, "structure": {"cell": {"a": 7.34, "c": 6.355}, "sites": [["Cs", "2d", "1/3", "2/3", 0.2468], ["Li", "1a", 0, 0, 0], ["Ni", "1b", 0, 0, 0.5], ["Br", "6i", 0.1613, 0.8387, 0.7308]], "relaxed_in": "r²SCAN+U+rVV10 (U = 2.4 eV on Ni)", "starting_structure": "a calculated one from the Alexandria database"}, "ground_state": {"method": "r²SCAN+U+rVV10", "program": "our DFT code", "energy_above_hull_meV_per_atom": 50, "magnetic_order": "ferromagnetic", "kind_of_order_is_decided_in_this_method": false}, "notes_on_the_results": {"notes": ["Within 1.5 eV of the Fermi level the density of states, per eV and atom and averaged over about 0.1 eV, is highest (2.02) at −0.40 eV. It stays above half of that from −1.33 to −0.18 eV. Within 1.5 eV of the Fermi level it is lowest (0.000) at +1.25 eV.", "The remaining notes are on the crystal's structure and ground state.", "The magnetic order is undecided, since the lowest states are too close to rank with confidence.", "The electrons with a U may settle in several states, and this is the lowest that a search found in this cell.", "The crystal comes out as a metal with its U, which suits insulators: a U favours moments, and an order of charges or orbitals that would open a gap can be missed."]}, "run_times": {"this_property": ["Our DFT code, r²SCAN+U+rVV10 single point with density of states (10 atoms, 6×6×6 k-mesh, 11×11×11 k-mesh for the density of states, spin-polarised): 24 s on 16 vCPUs (AMD EPYC)."]}}